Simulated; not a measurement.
{"formula": "V2RuGe", "space_group": "P2_1/m", "property": "Bader charges", "method": {"name": "r²SCAN, with Bader's analysis of the density", "program": "our DFT code", "known_error": "In our tests on over 100 crystals, our DFT code's and VASP's mean charges of an element differed by 0.01 e in the median, and by about 0.3 e at most, in perchlorates, where our DFT code's match a calculation with all the electrons."}, "notes": ["Sites are numbered by element in the order of the structure's list, and are given only where an element's atoms differ by 0.05 e or more.", "A Bader charge is not an oxidation state: in a salt it's usually smaller, and in an alloy it also counts how the atoms share the space.", "Our own script averages the atoms' charges, and gives any maximum of the density on a bond between two like atoms of a non-metal or metalloid to those atoms.", "Electrons between the atoms, as in an electride, count as an atom's unless the density has a maximum there."], "values": {"mean_charges_e": {"V": 0.73, "Ru": -1.0, "Ge": -0.46}, "charges_of_unlike_sites_e": {"V1": 0.69, "V2": 0.77}, "mean_basin_volumes_Å3": {"V": 10.5, "Ru": 17.2, "Ge": 15.0}}, "structure": {"cell": {"a": 4.968, "b": 4.253, "c": 5.074, "beta": 96.88}, "sites": [["V", "2e", 0.1181, 0.25, 0.4496], ["V", "2e", 0.1412, 0.25, 0.9446], ["Ru", "2e", 0.6311, 0.25, 0.1981], ["Ge", "2e", 0.6537, 0.25, 0.7049]], "relaxed_in": "r²SCAN", "starting_structure": "a calculated one from the Alexandria database"}, "ground_state": {"method": "r²SCAN", "program": "our DFT code", "energy_above_hull_meV_per_atom": 84, "magnetic_order": "none"}, "notes_on_the_results": {"notes": ["The remaining notes are on the crystal's structure and ground state.", "Another structure of this formula, one built by analogy with a form of V₂FeGe, in space group Ama2, lies 70 meV per atom below the crystal."]}, "run_times": {"this_property": ["Our DFT code, r²SCAN single point with Bader charges (8 atoms, 840 k-points): 26 s on 16 vCPUs (Intel Xeon)."]}}